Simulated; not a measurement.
{"formula": "RbMgRuCl6", "space_group": "P312", "property": "band gap", "method": {"name": "HSE06, without phonons or spin–orbit coupling", "program": "dft", "known_error": "In our one test on a magnet of a 4d or 5d metal HSE06's gap was about 2 eV wider than the measured one, and in 44 magnetic insulators of 3d metals it missed by 0.7 eV on average."}, "notes": ["Whether the gap is direct is judged in the zone of the magnetic cell, which is 4 times as large as the crystal's primitive cell and folds its bands.", "An atomic sphere holds only a third to three quarters of a 4d or 5d ion's spin.", "The remaining notes are on the crystal's structure and ground state.", "r²SCAN+rVV10 can choose the wrong magnetic order, or give one to a crystal that really has none."], "caution": "The crystal's structure or ground state is in some doubt; see the notes after the results.", "values": {"band_gap_eV": 2.18, "gap_type": "direct", "least_direct_gap_eV": 2.18, "sizes_of_the_largest_moments_within_atomic_spheres_μB": {"Ru": 0.76}}, "structure": {"cell": {"a": 6.27, "c": 7.322}, "sites": [["Rb", "1a", 0, 0, 0], ["Mg", "1d", "1/3", "2/3", 0.5], ["Ru", "1f", "2/3", "1/3", 0.5], ["Cl", "6l", 0.3721, 0.0141, 0.3114]], "relaxed_in": "r²SCAN+rVV10", "starting_structure": "a calculated one from the Alexandria database"}, "ground_state": {"method": "r²SCAN+rVV10", "program": "dft", "energy_above_hull_meV_per_atom": 44, "band_gap_eV": 0.67, "magnetic_order": "antiferromagnetic", "kind_of_order_is_decided_in_this_method": false}, "notes_on_the_results": {"notes": ["The remaining notes are on the crystal's structure and ground state.", "The magnetic order is undecided, since the lowest states are too close to rank with confidence.", "The gap depends on the order: in r²SCAN+rVV10 and on the same k-points, another state, with a net moment of 1.0 μB per formula unit, has a gap that is 0.13 eV narrower.", "In its magnetic order, a distortion strains the crystal by up to 0.3% and shifts atoms by up to 0.03 Å, which is averaged out in the structure that is given.", "The ground state leaves out spin–orbit coupling, which is strong on Ru, and can change or remove the moments, and with them the order and any gap."]}, "run_times": {"this_property": ["HSE06 single point with band energies (36 atoms, 9 k-points, bands at 6 k-points, spin-polarised): 5.0 min on 32 vCPUs (Intel Xeon)."]}}